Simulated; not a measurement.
{"formula": "La8NiIn3", "space_group": "P6_3mc", "property": "relaxed structure and formation energy", "method": {"name": "r²SCAN", "program": "dft", "known_error": "On alloys and other crystals with few anions or none in our tests, it missed measured formation enthalpies by 0.05 eV per atom and volumes by 1.5% on average. Its competing phases and elements may have used any of our builds. Put on one zero, their energies agreed within 0.13 meV per atom in nine of ten, but about one magnetic run in fifty ended in another state."}, "notes": ["A learned potential took the relaxation's first steps, and DFT finished it. No distortion of lower symmetry was looked for, except any that an order of spins or orbitals brings, so the crystal may be unstable against one.", "The hull is built from a list of measured and predicted phases of these elements, in the same method. Most of those were relaxed by a learned potential and then loosely by DFT, which in a few left the potential's cell as it was.", "In our tests the cohesive energies of 22 transition metals missed by 0.4 eV per atom on average, and a compound carries its elements' errors in proportion.", "The states at the Fermi level are averaged over about 0.1 eV.", "A label such as La1 counts that element's sites, in the structure's order.", "The formation energy is relative to double hcp La, ferromagnetic fcc Ni and tetragonal In.", "Our list of phases has no other structure of this formula, so none was compared."], "structure": {"cell": {"a": 11.02, "c": 7.123}, "sites": [["La", "2a", 0, 0, 0], ["La", "2b", "1/3", "2/3", 0.1272], ["La", "6c", 0.1764, 0.8236, 0.7692], ["La", "6c", 0.466, 0.534, 0.5266], ["Ni", "2b", "1/3", "2/3", 0.7303], ["In", "6c", 0.1656, 0.8344, 0.2626]], "relaxed_in": "r²SCAN", "before_relaxation": {"source": "a guess, made by putting other elements into another crystal's structure, and relaxing or resizing it with learned potentials", "space_group": "P6_3mc", "cell": {"a": 11.034, "c": 7.165}, "sites": [["La", "2a", 0, 0, 0], ["La", "2b", "1/3", "2/3", 0.1219], ["La", "6c", 0.1764, 0.8236, 0.7778], ["La", "6c", 0.4639, 0.5361, 0.5185], ["Ni", "2b", "1/3", "2/3", 0.7314], ["In", "6c", 0.1647, 0.8353, 0.2624]]}}, "values": {"formation_energy_eV_per_atom": -0.448, "energy_above_hull_meV_per_atom": 0, "cohesive_energy_eV_per_atom": 4.06, "band_gap_eV": 0.0, "states_at_fermi_level_per_eV_per_atom": 0.75, "unenhanced_sommerfeld_coefficient_mJ_per_K2_per_mol_of_atoms": 1.76, "density_g_per_cm3": 6.71, "volume_Å3_per_atom": 31.21, "magnetic_order": "none", "dimensions_of_bonding": 3, "is_polar": true, "nearest_neighbours_Å": {"La–Ni": 2.83, "La–In": 3.27, "La–La": 3.28}, "neighbours": {"La1": "8 La (2 at 3.56, 3 at 3.75 and 3 at 3.88 Å) and 6 In (3 at 3.58 and 3 at 3.67 Å)", "La2": "1 Ni at 2.83 Å, 3 In at 3.34 Å and 9 La (3 at 3.81, 3 at 3.90 and 3 at 3.93 Å)", "La3": "1 Ni at 3.01 Å, 4 In (2 at 3.27, 1 at 3.52 and 1 at 3.61 Å) and 7 La (2 at 3.28 and 5 at 3.75 to 3.94 Å) [distorted anticuboctahedron]", "La4": "1 Ni at 2.92 Å, 8 La (2 at 3.28 and 6 at 3.79 to 3.94 Å) and 4 In (2 at 3.48 and 2 at 3.94 Å)", "Ni": "7 La (1 at 2.83, 3 at 2.92 and 3 at 3.01 Å)", "In": "11 La at 3.27 to 3.94 Å"}, "lowest_mixture_of_other_formulas": [{"formula": "La5In3", "space_group": "I4/mcm", "share_of_atoms": 0.417, "formation_energy_eV_per_atom": -0.547, "structure_is_by_analogy": true}, {"formula": "La3In", "space_group": "P6_3/mmc", "share_of_atoms": 0.319, "formation_energy_eV_per_atom": -0.392, "structure_is_by_analogy": true}, {"formula": "La12Ni6In", "space_group": "Im-3", "share_of_atoms": 0.264, "formation_energy_eV_per_atom": -0.293, "structure_is_by_analogy": true}], "energy_above_that_mixture_meV_per_atom": -17}, "notes_on_the_results": {"notes": ["The La₃In in the mixture lies 6 meV per atom below a measured form, which is in space group Pm-3m (COD 1538828).", "The relaxed crystal is itself among the listed phases, one built by analogy with a form of Y₈CoIn₃.", "No lower state came from starting with parallel spins."]}, "run_times": {"relaxation_and_ground_state": ["The learned potential PET-OMat, first guess at the structure, which DFT may not use (24 atoms): 8 s on 4 vCPUs (AMD EPYC).", "r²SCAN single point, 2 runs (24 atoms): 73 s (80 k-points, light settings) and 5.8 min (36 k-points, spin-polarised) on 4 vCPUs (Intel Xeon).", "r²SCAN single point, 3 runs (24 atoms): from 45 s (175 k-points) to 68 s (80 k-points, spin-polarised, light settings) on 16 vCPUs (Intel Xeon), summing to 2.8 min.", "r²SCAN relaxation (24 atoms, 96 k-points, 6 steps): 1.9 min on 16 vCPUs (Intel Xeon).", "r²SCAN single point with band energies (24 atoms, 96 k-points, bands at 47 k-points): 90 s on 16 vCPUs (Intel Xeon).", "Together these used 2.1 vCPU-hours."]}}